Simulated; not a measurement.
{"film": "Mo", "face": "Mo(110)", "precursor": "MoH2Cp2", "co_reactants": ["O2"], "abbreviations": {"CpH": "cyclopentadiene, C5H6", "Cp": "cyclopentadienyl, C5H5"}, "about": "A calculated cycle of thermal atomic layer deposition (ALD), in growth on one face of the film itself, so it says nothing of nucleation on another material. Its values are calculated, and use a measurement only where they say so. The precursor and the process may never have been tried, and volatility wasn't calculated. * marks an adsorbed species, (g) a gas and (s) a solid. Formulas show which atoms are joined, and no multiple bonds.", "caveat": "In rev-vdW-DF2's tests of this slab with Cl, CO and an adatom, a finer k-mesh than the energies' moved an energy of adsorption by up to 0.03 eV (1.5%), a wider cell (where the site was the same) by 0.02 eV (0.8%), and more held layers by 0.02 eV (0.9%), where the percentages are of those energies' mean size. ", "series": ["Thermal ALD on Mo(110) with O2, in which the metal's precursor changes", "Thermal ALD on Mo(110) from MoH2Cp2, in which the co-reactant changes", "Thermal ALD from MoH2Cp2 and O2, in which the film or its face changes"], "conditions": "MoH2Cp2 at 10 Pa for 2 s, then O2 at 100 Pa for 10 s, each followed by 5 s in vacuum.", "method": {"slab": "The slab was cut from the crystal at rev-vdW-DF2's lattice (a = 3.149 Å), and is 6.7 Å thick, with its lowest 50% of atoms held.", "dft": "Plane-wave PAW DFT in our DFT code. Each adsorbed fragment and each step was calculated alone on a slab about 11 to 14 Å wide. Learned potentials proposed poses and paths, and rev-vdW-DF2 gave the structures and the adsorbates' harmonic vibrations. r²SCAN+rVV10, optB88-vdW and RPBE are single points on those. optB88-vdW is close kin to rev-vdW-DF2, so their agreement shows little. RPBE has no dispersion, and can leave a molecule unbound on those structures, which acts as a false barrier to its landing, so its kinetics means little for bulky precursors.", "network": "The steps were listed by rule: the loss of each ligand, the scissions of small fragments, chosen transfers of H and of ligands, and the ways to volatile products. A step outside that list may be faster. A metal complex or silane that any of our cycles doses is taken only in the pose in which it lands, even where a step makes it on the face. Some have a form that is lower by 0.2 to about 2 eV, so such a step can be far too slow. A larger ligand breaks down only by the one or two routes that a rough search with the learned potential PET-MAD found easiest, and takes H in one order. That choice matters: for one Ru precursor, adding other cycles' carbon fragments cut the growth 7 to 600 times, and the precursor's own deposition thousands of times.", "rates": "Harmonic transition-state theory, on the adsorbates' own modes less a saddle's lowest, with those under 50 cm⁻¹ raised to that, and ideal gases with their full entropy. There's no tunnelling, and equivalent paths count once. Diffusion and a molecule's landing in its adsorbed state are assumed to have no barrier. An atom joins or leaves a solid, with no barrier, as a bare adatom. On a flat face a lone one usually lies well above the solid, so the last ligand may leave more easily at a real step or island. A metal atom can also do so with one of the face's O, as at a kink, and in a further run with one halogen. Either can give etching, which may or may not be real. Where DFT's layers of a compound film's own elements, or of Al or Zn, gather into islands, atoms also pass straight between those and the solids, which can speed etching as well as growth, though a step's values are a lone adatom's. Other atoms first have to leave theirs.", "simulation": "Our own mean-field rate equations, with 15 sites a nm² and nothing fitted to measurements, ran from the clean face for up to 100 cycles. Residues can go on building up for thousands, so even a growth that isn't marked as still changing may later fall, or stop. By-products never return, one with a metal, Si or B but no C or H leaves no faster than its vapour pressure in that functional allows (where it isn't also a reactant, and the calculated solids and 100 Pa of O2 can make it up; RPBE's is often many powers of ten above the others', and can give false etching), and the face keeps its structure. In a cycle, residues stay on top and block the face, and a solid that their chemical potentials favour is only noted. The precursor was also run by itself, on the steps that all its cycles on this face share, and once more with its metal's carbides, nitrides, oxides and phosphides free to grow and one atomic layer of the film within reach. Any carbon of its own can also become graphite, with no barrier, in a third such run, and in no other. In those three its own O, and its N except on a nitride, are crowded as its other fragments are. No other solid has a surface of its own, so the model can miss the growth of an oxide that ends a real window. The cycles ended sooner only where they repeated exactly, or were very slow to integrate. Any others are marked as still changing if their deposit varied by over 5% plus 0.005 atoms a nm² in the last 30, unless they swing. A swing's mean can depend on the time steps. Bare foreign adatoms that are under 1e-20 a site name no solid, unless the face also holds islands of them, or bare carbon chains.", "crowding": "A fragment's binding weakens as in DFT's layers of it, or of one with the same two or more atoms other than H, and steeply beyond the densest, which a small cell can make too sharp for a large ligand. Any other, and NH3, is raised by the layer's spreading pressure times its van der Waals footprint, and if it's volatile by at most its binding. Any attraction in DFT's layers is left out, unless single atoms gather into islands. A gas with a calculated vapour pressure counts as volatile above 1e-4 Pa, a sharp switch that can itself start or stop the growth. Only this cycle's own layers lend their curves, so another cycle on this face may crowd the same fragment differently. A molecule that may lie on top of the layer takes almost no room, so one that evaporates slowly can pile up past a layer. A metal complex's saddle is raised as its reactants are, and any other by the mean of its two sides. There are no hydrogen bonds between unlike species, so NH3 and H2O are hindered too much. In 5678 of our rev-vdW-DF2 calculations of a fragment or a saddle in a layer of another, made after this rule was chosen, the mean rise was 0.52 eV, and 0.80 eV by this rule, whose mean error was 0.50 eV (77% of the rises' mean size). 40% of those layers were of O, CO, Cl or F, and 75% on pure metals. A full layer can jam, since a step's products need their whole size in it, which can give a false lack of growth. Growth can be very sensitive to those sizes: making one residue 7% smaller cut one cycle's a hundredfold, and giving fragments that differ only in H their own sizes, in place of one, moved some onsets by over 200 K, in several functionals alike. The model also assumes that H crowds only H, that bare metal atoms crowd only each other, that a co-reactant's own O, N, halogen, Si, B, Al or Zn species crowd only each other (but for O beside a halide or oxide precursor), and that all the rest crowd each other. In DFT's layers those groups do crowd each other. The assumption stands in for a real layer's defects and for reactions on top of it, so the groups' amounts can add up to more than a real face holds. One further run has a single group. Where a layer was calculated in two cells, and its lone fragment binds more strongly in the wider one than in the narrower, that gain is left out, as is any smaller repulsion."}, "checks_against_measurements": ["This model missed our pass mark against published processes (70% of each outcome right, and temperatures within 50 K, better than guessing their median and 75% in order). So did an earlier version, whose cases guided its changes. It ran at its own doses, on flat faces, and is fitted to no case, but wasn't built blind to any. Growth counted, self-limited or not, at any temperature that the paper tried, unless one foreign solid stayed favoured. The figures are rev-vdW-DF2's. Its new cases are too few for a pass. Of 6 processes that grew the metal, it grew it in 3, but all of those are just old cases with one more dose. In 6 that grew an oxide or a nitride, it grew no metal, but nothing else either. For 7 precursors, its temperatures of decomposition were a mean 219 K from the published ones (42% of the absolute temperature; +162 K with its sign), or 120 K (23%; +40 K) if their carbon can become graphite, against 85 K for guessing their median. Many of the published ones are only upper bounds, and one is disputed. On the old cases, which are no test of the changes, it grew the metal in 19 of the 24 that did (RPBE in 4, and rev-vdW-DF2 in 2 if every adsorbate crowds every other), and wrongly in 3 of the 11 that didn't. It was off by 78 K (16%; +58 K) in 18 lowest reported temperatures of growth, against 47 K for guessing, and by 267 K (50%; +255 K) in 8 of decomposition, or 126 K (24%; +37 K) with graphite, against 86 K. Temperatures outside 50 to 650 °C count as those ends, and without graphite 9 of the 15 precursors didn't decompose below 650 °C. Most of the processes that grew the metal burn the ligands of Ru, Rh or Ir, and none confirms the model's growth from a chloride, or of a silicide or an aluminide.", "The model also missed our pass mark on published processes for Co, Cu, Ni, Pt, W and four nitrides, with no silicide or aluminide among them. They were listed beforehand, but the model was then changed after runs on closely related cycles, and a few weren't calculated. In rev-vdW-DF2 it grew the metal in 13 of 15 that did (7 if every adsorbate crowds every other, and 4 in RPBE), though two of those were only a Cu precursor's own decomposition. The count stayed at 13 until more of nitrogen's steps were added, which made it 14, but that came after these results had been seen, so the gain is no test. It grew the metal in just 2 of 12 more that had been set aside as poorer tests. It grew a conducting nitride in 2 of 10 that did, and only from 450 °C. Of 28 that gave an oxide, another nitride or nothing, it wrongly grew the conductor in 11 (4 with that crowding), and nothing in 14. With O₂ or O₃ as the only co-reactant, all 12 processes of Co, Cu, Ni and W really gave oxides, but it gave the metal in 7. It was off by a mean 122 K (23% of the absolute temperature; +89 K with its sign) in 11 lowest reported temperatures of growth, most of all on the nitrides, against 79 K for guessing their median. In 11 temperatures of decomposition, many only bounds and none on Cu or Ni, it was off by 264 K (51%; +264 K), or 135 K (26%; +84 K) with graphite, against 66 K. Those figures count as 650 °C the 2 that didn't grow below that, and the 7 that didn't decompose (1 with graphite).", "Against the tabulated enthalpies of 26 whole reactions of 12 precursors (halides, carbonyls and RuO₄), for each molecule of precursor, the mean absolute error was 1.57 eV (47% of the mean size) in rev-vdW-DF2, 1.59 (47%) in r²SCAN+rVV10, 1.94 (57%) in optB88-vdW and 1.76 (52%) in RPBE. Every one was too far uphill in every method, so the methods' spread doesn't show this error. VASP repeated three of them in all but RPBE, and was a further 0.05 to 0.36 eV uphill (2% to 13% of the error). In rev-vdW-DF2, 93 differences between them of over 0.3 eV (5.1 on average) were 15% off, and 95% had the right sign. So rev-vdW-DF2 missed our pass mark (0.5 eV and 15%). For 3 that burn two precursors' ligands, the mean absolute error was 5.53 eV (8.9% of the mean size) in rev-vdW-DF2, 4.46 (7.1%) in r²SCAN+rVV10, 5.67 (9.1%) in optB88-vdW and 4.88 (7.8%) in RPBE. So rev-vdW-DF2 missed our pass mark (the same).", "Against 15 barriers of small molecules on Ru, Rh, Ir and NiAl, derived from measurements (three are those of functionals that match molecular beams, one of them RPBE), the mean absolute error was 0.41 eV (46% of the mean size) in rev-vdW-DF2, 0.50 (55%) in r²SCAN+rVV10, 0.35 (39%) in optB88-vdW and 0.16 (18%) in RPBE. On average rev-vdW-DF2 put the 7 from the gas 0.56 eV (77%) too low, the 5 splittings on the surface 0.29 eV (31%) too low and the 3 recombinations 0.28 eV (22%) too high. In rev-vdW-DF2, 29 differences between them of over 0.2 eV (0.87 on average) were 58% off, and 86% had the right sign. So rev-vdW-DF2 missed our pass mark (0.2 eV and 25%, with differences under 50% off and 85% right in sign). RPBE met it. Trends between faces are barely tested. No measured case had a halogen, a precursor or a large ligand, or was on Mo or a silicide.", "Against 9 binding energies of H, O and small molecules on Ru, Rh and Ir, derived from measurements, the mean absolute error was 0.33 eV (29% of the mean size) in rev-vdW-DF2, 0.49 (43%) in r²SCAN+rVV10, 0.33 (29%) in optB88-vdW and 0.29 (25%) in RPBE. In rev-vdW-DF2, all of them were too strong. RPBE's error is mostly that of NH₃ and two alkanes, which it binds too weakly or not at all. In rev-vdW-DF2, 7 differences between them of over 0.2 eV (0.61 on average) were 25% off, and 100% had the right sign. So rev-vdW-DF2 missed our pass mark (0.2 eV and 25%, with differences under 50% off and 85% right in sign). Trends between faces are barely tested. No measured case had a halogen, a precursor or a large ligand, or was on Mo or a compound."], "this_network": {"fragments": 85, "steps": {"with a saddle": 147, "with no saddle on their lowest proposed path": 1, "with an estimated top": 7}, "layers": 12}, "how_steps_are_given": "Each functional's list is the reaction energy and the barrier (electronic, in eV), and log10 of the rate constant per second at 200, 300 and 400 °C. All are for the bare face, and count from reactants that lie apart, so crowding changes them. A rate is the constant times each reactant's coverage, and a landing's is for one site at its dose's pressure. The bonds and the prefactor are rev-vdW-DF2's, and the prefactor goes with the electronic barrier at 300 °C. The lists of fastest steps rank only scissions, chosen transfers and desorption, and not additions or most other reverse steps, which may be faster.", "cycle": {"simulation": "rev-vdW-DF2's at 400 °C", "outcome": "self-limited growth", "its last cycle's balance for each Mo atom, to two figures, without traces but with side reactions, which an endless supply of gas can make huge": "MoH2Cp2(g) + 9.6 O2(g) → Mo(s) + 9.3 CO2(g) + 0.64 CO(g) + 6 H2(g)", "route": "One closed route along that cycle's net flows, for one unit of Mo. Others run beside it, so its net reaction needn't be the balance.", "net": {"reaction": "MoH2Cp2(g) + 10 O2(g) → Mo(s) + 10 CO2(g) + 6 H2(g)", "electronic energy, and free energy at 200, 300 and 400 °C with each gas at 1 bar, in eV": {"rev-vdW-DF2": [-40.46, -43.71, -44.26, -44.83], "r²SCAN+rVV10": [-39.61, -42.85, -43.41, -43.98], "optB88-vdW": [-40.76, -44.01, -44.56, -45.13], "RPBE": [-40.15, -43.39, -43.94, -44.52]}, "agreement": "The functionals agree on the sign at 300 °C, where they differ by up to 1.15 eV, or 3% of its mean size.", "by_other_methods": {"about": "Enthalpy at 298 K, partly from measurement. The gases and the solid's free atoms are in each method, in Gaussians, with rev-vdW-DF2's vibrations. The atoms condense by their elements' measured enthalpies of sublimation (CRC Handbook, 2000), and a compound forms from its elements in rev-vdW-DF2. It has no spin–orbit coupling, whose lowering of a heavy atom would put deposition further downhill. No rate or simulation uses it. Against the tabulated enthalpies of 12 reductions of gaseous halides and oxides by H₂, the mean absolute error was 0.46 eV (20% of the mean size) in ωB97M-V, 0.55 (23%) in ωB97M(2) and 0.35 (15%) in CCSD(T). So ωB97M-V missed our pass mark (0.5 eV and 15%). On the 26 reactions by which the slabs' methods were checked, the mean absolute error was 0.72 eV (21% of the mean size) in ωB97M-V, 0.85 (25%) in ωB97M(2) and 0.32 (9.4%) in CCSD(T). On the 3 that burn ligands, the mean absolute error was 1.68 eV (2.7% of the mean size) in ωB97M-V, 1.68 (2.7%) in ωB97M(2) and 0.32 (2.1%) in CCSD(T) (on the 1 that gave a value). No scored case had Rh or Ir.", "enthalpy_at_25_°C_eV": {"CCSD(T)": -43.29, "ωB97M-V": -42.78, "ωB97M(2)": -42.6}}}, "doses": [{"dose": "MoH2Cp2", "sum": "MoH2Cp2(g) → Mo(s) + 6 H2(g) + 5 C2*", "steps": [{"step": "MoH2Cp2(g) → MoH2Cp2*", "rev-vdW-DF2": [-4.62, 0.0, 3.7, 3.7, 3.7], "r²SCAN+rVV10": [-5.03, 0.0, 3.7, 3.7, 3.7], "optB88-vdW": [-4.42, 0.0, 3.7, 3.7, 3.7], "RPBE": [-2.34, 0.0, 3.7, 3.7, 3.7]}, {"step": "MoH2Cp2* → MoHCp2* + H*, with no saddle by assumption", "note": "Many starts of MoH2Cp2* fell apart as they relaxed on the learned potential PET-MAD, so the simulation lets it split and rejoin with no saddle, beside any path that has one. DFT didn't test that.", "reaction_energy_eV": {"rev-vdW-DF2": -0.2, "r²SCAN+rVV10": -0.22, "optB88-vdW": -0.19, "RPBE": -0.21}}, {"step": "MoHCp2* → MoCp2* + H*", "rev-vdW-DF2": [-0.12, 0.1, 12.2, 12.3, 12.4], "r²SCAN+rVV10": [-0.17, 0.11, 12.1, 12.2, 12.3], "optB88-vdW": [-0.11, 0.11, 12.1, 12.2, 12.4], "RPBE": [-0.11, 0.12, 11.9, 12.1, 12.2], "bonds_at_the_saddle": "Mo–H 2.58 Å", "log10_prefactor": 13.2}, {"step": "MoCp2* → Mo(Cp)* + (Cp)*", "rev-vdW-DF2": [-0.1, 0.43, 8.1, 9.0, 9.7], "r²SCAN+rVV10": [-0.09, 0.48, 7.5, 8.6, 9.3], "optB88-vdW": [-0.06, 0.29, 9.6, 10.3, 10.8], "RPBE": [0.15, 0.16, 11.0, 11.4, 11.8], "bonds_at_the_saddle": "Mo–C 3.42 Å", "log10_prefactor": 12.8}, {"step": "Mo(Cp)* → Mo* + (Cp)*", "rev-vdW-DF2": [-0.03, 0.15, 11.0, 11.3, 11.5], "r²SCAN+rVV10": [-0.05, 0.18, 10.7, 11.1, 11.3], "optB88-vdW": [-0.07, 0.11, 11.4, 11.7, 11.9], "RPBE": [-0.12, 0.11, 11.4, 11.6, 11.8], "bonds_at_the_saddle": "Mo–C 3.27 Å", "log10_prefactor": 12.6}, {"step": "(Cp)* → CHCHCHCHCH*", "times": "2", "rev-vdW-DF2": [-0.53, 0.63, 6.7, 7.8, 8.6], "r²SCAN+rVV10": [-0.61, 0.65, 6.6, 7.7, 8.5], "optB88-vdW": [-0.52, 0.66, 6.4, 7.6, 8.4], "RPBE": [-0.46, 0.69, 6.2, 7.4, 8.2], "bonds_at_the_saddle": "C–C 2.00 Å", "log10_prefactor": 13.4}, {"step": "CHCHCHCHCH* → CHCHCCHCH* + H*", "times": "2", "rev-vdW-DF2": [-0.44, 0.43, 10.5, 11.0, 11.4], "r²SCAN+rVV10": [-0.53, 0.4, 10.7, 11.2, 11.6], "optB88-vdW": [-0.42, 0.48, 9.9, 10.5, 11.0], "RPBE": [-0.38, 0.49, 9.8, 10.5, 10.9], "bonds_at_the_saddle": "C–H 1.54 Å", "log10_prefactor": 14.8}, {"step": "CHCHCCHCH* → CHCHCCH* + CH*", "times": "2", "rev-vdW-DF2": [-0.7, 0.56, 7.8, 8.7, 9.4], "r²SCAN+rVV10": [-0.83, 0.51, 8.3, 9.2, 9.8], "optB88-vdW": [-0.64, 0.67, 6.5, 7.7, 8.6], "RPBE": [-0.72, 0.61, 7.2, 8.2, 9.0], "bonds_at_the_saddle": "C–C 1.90 Å", "log10_prefactor": 13.6}, {"step": "CHCHCCH* → C2H2* + CHC*", "times": "2", "rev-vdW-DF2": [-0.95, 0.41, 8.9, 9.6, 10.1], "r²SCAN+rVV10": [-1.09, 0.4, 9.0, 9.7, 10.2], "optB88-vdW": [-0.95, 0.46, 8.4, 9.2, 9.8], "RPBE": [-0.97, 0.46, 8.4, 9.2, 9.8], "bonds_at_the_saddle": "C–C 1.85 Å", "log10_prefactor": 13.2}, {"step": "C2H2* → CHC* + H*", "times": "2", "rev-vdW-DF2": [-0.03, 1.07, 3.5, 5.3, 6.5], "r²SCAN+rVV10": [-0.08, 1.12, 3.0, 4.8, 6.1], "optB88-vdW": [-0.01, 1.1, 3.2, 5.0, 6.3], "RPBE": [0.01, 1.12, 3.0, 4.9, 6.2], "bonds_at_the_saddle": "C–H 1.69 Å", "log10_prefactor": 14.7}, {"step": "CHC* → C2* + H*", "times": "4", "rev-vdW-DF2": [-0.15, 1.0, 3.8, 5.5, 6.6], "r²SCAN+rVV10": [-0.21, 1.02, 3.6, 5.3, 6.5], "optB88-vdW": [-0.14, 1.05, 3.3, 5.1, 6.3], "RPBE": [-0.1, 1.05, 3.3, 5.0, 6.3], "bonds_at_the_saddle": "C–H 1.39 Å", "log10_prefactor": 14.3}, {"step": "CH* → C* + H*", "times": "2", "rev-vdW-DF2": [-0.01, 1.11, 2.3, 4.2, 5.5], "r²SCAN+rVV10": [-0.03, 1.18, 1.5, 3.5, 4.9], "optB88-vdW": [0.04, 1.17, 1.6, 3.6, 5.0], "RPBE": [0.16, 1.24, 0.9, 3.0, 4.5], "bonds_at_the_saddle": "C–H 1.53 Å", "log10_prefactor": 13.9}, {"step": "2 C* → C2*", "rev-vdW-DF2": [-0.13, 1.65, -4.3, -1.3, 0.9], "r²SCAN+rVV10": [-0.1, 1.72, -5.0, -1.9, 0.4], "optB88-vdW": [-0.21, 1.57, -3.5, -0.6, 1.4], "RPBE": [-0.35, 1.39, -1.5, 1.1, 2.8], "bonds_at_the_saddle": "C–C 2.06 Å", "log10_prefactor": 13.2}, {"step": "2 H* → H2*, with no saddle by assumption", "times": "6", "note": "Many starts of H2* fell apart as they relaxed on the learned potential PET-MAD, so the simulation lets it split and rejoin with no saddle, beside any path that has one. DFT didn't test that.", "reaction_energy_eV": {"rev-vdW-DF2": 1.01, "r²SCAN+rVV10": 1.13, "optB88-vdW": 0.99, "RPBE": 0.95}}, {"step": "H2* → H2(g)", "times": "6", "rev-vdW-DF2": [0.4, 0.4, 10.5, 11.1, 11.6], "r²SCAN+rVV10": [0.49, 0.49, 9.5, 10.3, 10.9], "optB88-vdW": [0.35, 0.35, 11.0, 11.6, 11.9], "RPBE": [0.21, 0.21, 12.6, 12.8, 13.0], "log10_prefactor": 14.7}, {"step": "Mo* → Mo(s)", "reaction_energy_eV": {"rev-vdW-DF2": -1.12, "r²SCAN+rVV10": -1.18, "optB88-vdW": -1.03, "RPBE": -0.99}}]}, {"dose": "O2", "sum": "10 O2(g) + 5 C2* → 10 CO2(g)", "steps": [{"step": "O2(g) → O2*", "times": "10", "rev-vdW-DF2": [-1.65, 0.0, 5.2, 5.1, 5.1], "r²SCAN+rVV10": [-1.42, 0.0, 5.2, 5.1, 5.1], "optB88-vdW": [-1.7, 0.0, 5.2, 5.1, 5.1], "RPBE": [-1.24, 0.0, 5.2, 5.1, 5.1]}, {"step": "O2* → 2 O*, with no saddle by assumption", "times": "10", "note": "Many starts of O2* fell apart as they relaxed on the learned potential PET-MAD, so the simulation lets it split and rejoin with no saddle, beside any path that has one. DFT didn't test that.", "reaction_energy_eV": {"rev-vdW-DF2": -6.85, "r²SCAN+rVV10": -7.38, "optB88-vdW": -6.89, "RPBE": -6.29}}, {"step": "C2* + O* → CCO*", "times": "5", "rev-vdW-DF2": [2.17, 2.7, -15.2, -10.2, -6.7], "r²SCAN+rVV10": [2.36, 2.87, -17.0, -11.7, -8.0], "optB88-vdW": [2.22, 2.74, -15.7, -10.6, -7.0], "RPBE": [1.98, 2.7, -15.2, -10.2, -6.7], "bonds_at_the_saddle": "C–O 1.58 Å", "log10_prefactor": 13.5}, {"step": "CCO* → CO* + C*", "times": "5", "rev-vdW-DF2": [-0.3, 0.84, 4.9, 6.4, 7.5], "r²SCAN+rVV10": [-0.37, 0.89, 4.4, 6.1, 7.2], "optB88-vdW": [-0.3, 0.79, 5.4, 6.9, 7.9], "RPBE": [-0.23, 0.64, 7.0, 8.2, 9.1], "bonds_at_the_saddle": "C–C 1.78 Å", "log10_prefactor": 13.9}, {"step": "C* + O* → CO*", "times": "5", "rev-vdW-DF2": [1.73, 2.56, -13.8, -9.0, -5.7], "r²SCAN+rVV10": [1.88, 2.79, -16.1, -11.0, -7.4], "optB88-vdW": [1.71, 2.54, -13.5, -8.8, -5.5], "RPBE": [1.4, 2.42, -12.3, -7.8, -4.7], "bonds_at_the_saddle": "C–O 1.88 Å", "log10_prefactor": 13.5}, {"step": "CO* + O* → CO2*", "times": "10", "rev-vdW-DF2": [1.47, 1.74, -5.9, -2.7, -0.4], "r²SCAN+rVV10": [1.56, 1.86, -7.2, -3.8, -1.3], "optB88-vdW": [1.51, 1.76, -6.1, -2.8, -0.5], "RPBE": [1.58, 1.77, -6.2, -2.9, -0.6], "bonds_at_the_saddle": "C–O 1.66 Å", "log10_prefactor": 12.6}, {"step": "CO2* → CO2(g)", "times": "10", "rev-vdW-DF2": [1.55, 1.55, 0.1, 3.0, 5.0], "r²SCAN+rVV10": [1.77, 1.77, -2.2, 1.0, 3.3], "optB88-vdW": [1.54, 1.54, 0.2, 3.1, 5.1], "RPBE": [0.58, 0.58, 10.5, 11.6, 12.3], "log10_prefactor": 16.7}]}]}, "competing_reactions": {"fastest_steps_of_each_reactant_and_ligand": {"MoH2Cp2*": [{"step": "MoH2Cp2* → MoHCp2* + H*, with no saddle by assumption", "values": "as above"}, {"step": "MoH2Cp2* → MoHCp2* + H*", "rev-vdW-DF2": [-0.2, 0.12, 12.1, 12.3, 12.5], "r²SCAN+rVV10": [-0.22, 0.15, 11.9, 12.1, 12.3], "optB88-vdW": [-0.19, 0.13, 12.0, 12.2, 12.4], "RPBE": [-0.21, 0.16, 11.8, 12.0, 12.2], "bonds_at_the_saddle": "Mo–H 2.42 Å", "log10_prefactor": 13.4}, {"step": "MoH2Cp2* → MoH2(Cp)* + (Cp)*", "rev-vdW-DF2": [-0.31, 0.31, 9.9, 10.6, 11.0], "r²SCAN+rVV10": [-0.38, 0.3, 10.0, 10.6, 11.0], "optB88-vdW": [-0.39, 0.27, 10.4, 10.9, 11.3], "RPBE": [-0.68, 0.18, 11.3, 11.7, 12.0], "bonds_at_the_saddle": "Mo–C 3.00 Å", "log10_prefactor": 13.3}, {"step": "MoH2Cp2* → MoH2Cp2(g)", "rev-vdW-DF2": [4.62, 4.62, -32.6, -23.8, -17.7], "r²SCAN+rVV10": [5.03, 5.03, -36.9, -27.4, -20.7], "optB88-vdW": [4.42, 4.42, -30.4, -22.0, -16.2], "RPBE": [2.34, 2.34, -8.3, -3.8, -0.7], "log10_prefactor": 16.8}], "O2*": [{"step": "O2* → 2 O*", "rev-vdW-DF2": [-6.85, 0.08, 11.6, 11.7, 11.8], "r²SCAN+rVV10": [-7.38, 0.05, 11.9, 12.0, 12.1], "optB88-vdW": [-6.89, 0.08, 11.6, 11.8, 11.9], "RPBE": [-6.29, 0.14, 11.0, 11.2, 11.4], "bonds_at_the_saddle": "O–O 1.30 Å", "log10_prefactor": 12.4}, {"step": "O2* → O2(g)", "rev-vdW-DF2": [1.65, 1.65, -1.2, 1.7, 3.7], "r²SCAN+rVV10": [1.42, 1.42, 1.2, 3.7, 5.4], "optB88-vdW": [1.7, 1.7, -1.8, 1.2, 3.3], "RPBE": [1.24, 1.24, 3.1, 5.3, 6.8], "log10_prefactor": 16.2}], "(Cp)*": [{"step": "(Cp)* → CHCHCHCHCH*", "values": "as above"}, {"step": "(Cp)* → cyclo[CCHCHCHCH]* + H*", "rev-vdW-DF2": [-0.31, 0.75, 6.2, 7.3, 8.2], "r²SCAN+rVV10": [-0.41, 0.75, 6.2, 7.4, 8.2], "optB88-vdW": [-0.29, 0.8, 5.7, 6.9, 7.8], "RPBE": [-0.27, 0.78, 5.9, 7.1, 8.0], "bonds_at_the_saddle": "C–H 1.51 Å", "log10_prefactor": 14.0}, {"step": "(Cp)* + O* → cyclo[CCHCHCHCH]* + OH*", "rev-vdW-DF2": [0.81, 1.51, -2.2, 0.4, 2.3], "r²SCAN+rVV10": [0.76, 1.51, -2.2, 0.4, 2.3], "optB88-vdW": [0.82, 1.55, -2.6, 0.1, 2.0], "RPBE": [0.83, 1.5, -2.1, 0.5, 2.4], "bonds_at_the_saddle": "C–H 1.58 Å, H–O 1.16 Å", "log10_prefactor": 13.7}]}, "the_precursor_alone": {"about": "One dose and purge of the precursor on the clean face at 400 °C, in rev-vdW-DF2's simulation.", "gases_given_off_less_taken_up_per_nm2": {"H2(g)": 8.6, "MoH2Cp2(g)": -1.5, "C2H2(g)": 0.011, "CpH(g)": 0.0056}, "left_on_each_nm2": {"C2*": 6.4, "C*": 0.84, "CCHCHCC*": 0.23}, "one_of_its_routes": "MoH2Cp2(g) → Mo(s) + 6 H2(g) + 5 C2*", "steps": [{"step": "MoH2Cp2(g) → MoH2Cp2*", "values": "as above"}, {"step": "MoH2Cp2* → MoHCp2* + H*, with no saddle by assumption", "values": "as above"}, {"step": "MoHCp2* → MoCp2* + H*", "values": "as above"}, {"step": "MoCp2* → Mo(Cp)* + (Cp)*", "values": "as above"}, {"step": "Mo(Cp)* → Mo* + (Cp)*", "values": "as above"}, {"step": "(Cp)* → CHCHCHCHCH*", "times": "2", "values": "as above"}, {"step": "CHCHCHCHCH* → CHCHCCHCH* + H*", "times": "2", "values": "as above"}, {"step": "CHCHCCHCH* → CHCHCCH* + CH*", "times": "2", "values": "as above"}, {"step": "CHCHCCH* → C2H2* + CHC*", "times": "2", "values": "as above"}, {"step": "C2H2* → CHC* + H*", "times": "2", "values": "as above"}, {"step": "CHC* → C2* + H*", "times": "4", "values": "as above"}, {"step": "CH* → C* + H*", "times": "2", "values": "as above"}, {"step": "2 C* → C2*", "values": "as above"}, {"step": "2 H* → H2*, with no saddle by assumption", "times": "6", "values": "as above"}, {"step": "H2* → H2(g)", "times": "6", "values": "as above"}, {"step": "Mo* → Mo(s)", "values": "as above"}]}, "by_thermodynamics": {"about": "Each reactant's most favourable overall reaction by itself or with the film, whatever its rate, among the calculated solids and this network's gases, by rev-vdW-DF2's free energy at 300 °C.", "MoH2Cp2": {"reaction": "19 Mo(s) + MoH2Cp2(g) → 10 Mo2C(s) + 6 H2(g)", "electronic energy, and free energy at 200, 300 and 400 °C with each gas at 1 bar, in eV": {"rev-vdW-DF2": [-7.08, -11.15, -11.71, -12.3], "r²SCAN+rVV10": [-6.01, -10.07, -10.64, -11.23], "optB88-vdW": [-6.64, -10.7, -11.27, -11.86], "RPBE": [-4.25, -8.32, -8.88, -9.47]}, "agreement": "The functionals agree on the sign at 300 °C, where they differ by up to 2.83 eV, or 27% of its mean size."}, "O2": {"reaction": "Mo(s) + O2(g) → MoO2(s)", "electronic energy, and free energy at 200, 300 and 400 °C with each gas at 1 bar, in eV": {"rev-vdW-DF2": [-6.27, -5.32, -5.13, -4.94], "r²SCAN+rVV10": [-6.48, -5.53, -5.34, -5.15], "optB88-vdW": [-6.56, -5.61, -5.42, -5.23], "RPBE": [-5.19, -4.23, -4.04, -3.86]}, "agreement": "The functionals agree on the sign at 300 °C, where they differ by up to 1.38 eV, or 28% of its mean size."}}, "decomposition_in_the_gas": {"method": "Single points in Gaussian bases in our DFT code, on PBE0-D3(BJ) structures, for the single steps that a search with the learned potential OrbMol-v2 found likeliest. Saddles have transition-state theory's rates, and bonds that break without one a ceiling, from rejoining at every collision. The rates are for 10 Pa of the vapour in 100 Pa of N2, and are forward ones alone, so less is lost where the products rejoin. Surfaces, chains and routes of several steps aren't counted, and can be far faster. Against 5 measured rates of silanes' and aluminium alkyls' eliminations at high pressure, the rates were off by a mean factor of 18.1 in ωB97M-V, 19.8 in PBE0-D3(BJ) and 86.0 in r²SCAN-D4. As free-energy barriers, in ωB97M-V, 8 differences between them of over 0.2 eV (0.68 on average) were 29% off, and 100% had the right sign. So ωB97M-V missed our pass mark (tenfold, with differences under 50% off and 85% right in sign). No transition metal's rate was checked, nor the slowing at low pressure. These rates aren't in the simulation.", "MoH2Cp2": {"fastest_at_400_°C": "MoH2Cp2 → MoCp2 + H2", "doubts": ["Some of these results are doubtful; see the notes after them."], "log10 of a ceiling on the calculated channels' forward rate per second at 200, 300 and 400 °C": {"ωB97M-V": [-1.3, 1.6, 3.7], "PBE0-D3(BJ)": [-1.9, 1.2, 3.3], "r²SCAN-D4": [-2.4, 0.8, 3.0], "ωB97M(2)": [-4.0, -0.6, 1.8]}, "notes_on_the_results": {"doubts": ["The fastest channel, MoH2Cp2 → MoCp2 + H2, needs a change of spin, so its real rate may be lower by many powers of ten.", "CCSD(T)'s barrier of MoH2Cp2 → MoCp2 + H2 isn't given, as its restricted orbitals can't hold opposed spins."]}}, "O2": {"fastest_at_400_°C": "O2 → 2 O", "log10 of a ceiling on the calculated channels' forward rate per second at 200, 300 and 400 °C": {"ωB97M-V": [-48.3, -38.7, -32.0], "PBE0-D3(BJ)": [-49.1, -39.4, -32.5], "r²SCAN-D4": [-51.4, -41.2, -34.1], "ωB97M(2)": [-47.9, -38.4, -31.7], "CCSD(T)": [-45.8, -36.6, -30.2]}}}}, "simulated_growth": {"about": "Simulated every 25 °C. Growth is the metal's atoms a nm² in the last cycle, and counts from 0.15. It's unlimited, as in chemical vapour deposition, if it's over 30 or if a dose of the precursor by itself still deposits over a quarter as much after 200 to 1,900 s of it, on the shared steps, which lack any traps or routes that this cycle's add. That deposit may then still be changing, by tenfold or more. What one reactant deposits otherwise is named at about that share, and etching is a net loss of the metal. Such rates assume an endless supply of gas. Self-limited growth needn't be saturated, since the cycle may clear the residues that stop a reactant by itself. A window is where growth is self-limited, the metal's share of the deposit is within 9 at.% of the film's, the precursor doesn't go on depositing with its residues, and no foreign solid is named. One is named only if it's favoured at the end of every dose (in unlimited growth, of the precursor's), among the elements and the incomplete set of compounds, nearly all binary, that were calculated. The face also has to hold over one atom a nm² of each of its foreign elements, even if only in whole ligands, so a solid may be favoured within a window too. Of several, the one that gains most for each of its atoms is named, though another may be more stable. All four functionals put every checked deposition from a halide, a carbonyl or RuO4 too far uphill, by about half of its enthalpy's mean size, so a lack of growth, or etching, may be false even where they agree.", "doubt": "With O2 or O3 alone, all 12 checked published processes of Co, Cu, Ni and W gave oxides, which can't grow in these cycles, so the growth of metallic Mo is probably false. As the precursor lands, a ligand already lets go of much of its hold on the metal, so its binding includes that, and its first barriers aren't those of the whole molecule. Whether a search finds such a form is partly chance, and can make similar precursors' binding differ by over 2 eV. The precursor's carbon has no sink in the model's main runs, so any that stays shuts the face, and limits the growth by assumption. A lack of deposition by the precursor alone, or a window's upper end, is therefore no sign that it's stable. In the other limit, if its carbon can also become graphite with no barrier, which may be too easy, the precursor alone first goes on depositing at 75 °C in rev-vdW-DF2. Only bare C atoms and chains become graphite, so any other fragments can jam the face, and delay that by over 100 K. Near or below the simulated amounts of O*, DFT's layers rebuild the face or react, so their saturation is unsure, and a real face may go on reacting. Whether rev-vdW-DF2 has a window rests on which adsorbates are assumed to crowd each other.", "rev-vdW-DF2": {"outcomes": {"50 to 175 °C": "no growth of Mo, with solid MoO2 favoured", "200 to 350 °C": "self-limited growth, with solid MoO2 favoured", "375 to 650 °C": "self-limited growth"}, "°C": [100, 150, 200, 250, 300, 350, 400], "Mo in a cycle": [0, 0, 1.7, 1.7, 1.7, 1.6, 1.6], "Mo from the precursor alone, with no sink for its carbon": [0, 0, 0, 0, 0, 0, 0], "Mo from the precursor alone, if its residues can form solids, and its carbon graphite, with no barrier": [0.98, 12, 17, 18, 100, 930, 130000], "C left in broken ligands by its first dose": [17, 16, 16, 16, 15, 15, 15], "at_175_°C_where_the_cycles_give_no_growth": {"left_on_each_nm2": {"O*": 16, "MoO(Cp)*": 2.5}}}, "r²SCAN+rVV10": {"outcomes": {"50 to 200 °C": "no growth of Mo, with solid MoO2 favoured", "225 to 400 °C": "self-limited growth, with solid MoO2 favoured", "425 to 650 °C": "self-limited growth"}, "°C": [100, 150, 200, 250, 300, 350, 400], "Mo in a cycle": [0, 0, 0, 1.8, 1.7, 1.7, 1.6], "Mo from the precursor alone, with no sink for its carbon": [0, 0, 0, 0, 0, 0, 0], "Mo from the precursor alone, if its residues can form solids, and its carbon graphite, with no barrier": [0.37, 4.4, 26, 17, 61, 510, 130000], "earlier_cycles_that_did_grow_where_the_last_doesn't,_if_ten_or_more": {"200 °C": 11}, "C left in broken ligands by its first dose": [17, 17, 16, 16, 16, 15, 15], "at_200_°C_where_the_cycles_give_no_growth": {"left_on_each_nm2": {"O*": 16, "MoO(Cp)*": 2.5, "H*": 0.35}, "most_limiting_step": "The face is still slowly filling with C, of which the doses remove less than they bring."}}, "optB88-vdW": {"outcomes": {"50 to 175 °C": "no growth of Mo, with solid MoO2 favoured", "200 to 375 °C": "self-limited growth, with solid MoO2 favoured", "400 to 650 °C": "self-limited growth"}, "°C": [100, 150, 200, 250, 300, 350, 400], "Mo in a cycle": [0, 0, 1.6, 1.7, 1.6, 1.6, 1.6], "Mo from the precursor alone, with no sink for its carbon": [0, 0, 0, 0, 0, 0, 0], "Mo from the precursor alone, if its residues can form solids, and its carbon graphite, with no barrier": [0.056, 0, 16, 14, 26, 180, 1400], "C left in broken ligands by its first dose": [17, 16, 16, 16, 16, 15, 15], "at_175_°C_where_the_cycles_give_no_growth": {"left_on_each_nm2": {"O*": 16, "MoO(Cp)*": 2.4}}}, "RPBE": {"outcomes": {"50 to 175 °C": "no growth of Mo, with solid Mo4O11 favoured", "200 to 275 °C": "self-limited growth, with solid Mo4O11 favoured", "300 to 650 °C": "self-limited growth"}, "°C": [100, 150, 200, 250, 300, 350, 400], "Mo in a cycle": [0, 0, 1.3, 1.3, 1.3, 1.3, 1.2], "Mo from the precursor alone, with no sink for its carbon": [0, 0, 0, 0, 0, 0, 0], "Mo from the precursor alone, if its residues can form solids, and its carbon graphite, with no barrier": [0.16, 6.5, 11, 120, 1600, 17000, 130000], "still_changing_in_the_last_cycle": "150 to 175 °C", "earlier_cycles_that_did_grow_where_the_last_doesn't,_if_ten_or_more": {"100 °C": 37, "125 °C": 52, "150 °C": 65, "175 °C": 89}, "C left in broken ligands by its first dose": [14, 14, 13, 13, 13, 12, 12], "at_175_°C_where_the_cycles_give_no_growth": {"left_on_each_nm2": {"O*": 14, "MoO(Cp)*": 2.4}, "most_limiting_step": "The face is still slowly filling with C, of which the doses remove less than they bring."}}, "rev-vdW-DF2, if every adsorbate crowds every other": {"50 to 275 °C": "no growth of Mo, with solid C favoured", "300 to 650 °C": "no growth of Mo, with solid MoO2 favoured"}}, "one_simulated_cycle": {"about": "Cycle 3 of rev-vdW-DF2's simulation at 400 °C, on each nm². Only the largest amounts are given.", "doses": [{"dose": "MoH2Cp2", "gases_given_off_less_taken_up": {"H2(g)": 9.1, "MoH2Cp2(g)": -1.6, "CO(g)": 0.53, "CO2(g)": 0.3, "CpH(g)": 0.021, "C2H2(g)": 0.014}, "left_after_its_purge": {"O*": 14, "C2*": 6.4, "C*": 0.84, "CCHCHCC*": 0.23}}, {"dose": "O2", "gases_given_off_less_taken_up": {"O2(g)": -15, "CO2(g)": 14, "CO(g)": 0.47, "H2(g)": 0.23}, "left_after_its_purge": {"O*": 15}}]}, "simulated_window_up_to_400_°C": {"rev-vdW-DF2": "375 to 400 °C", "r²SCAN+rVV10": "none", "optB88-vdW": "400 °C", "RPBE": "300 to 400 °C", "agreement": "The functionals disagree on whether there is one.", "rev-vdW-DF2, if every adsorbate crowds every other": "none", "what the precursor's own deposition leaves of each window if its carbon can also become graphite with no barrier": {"rev-vdW-DF2": "none", "optB88-vdW": "none", "RPBE": "none"}, "caveat": "Within rev-vdW-DF2's window, a long dose of the precursor by itself favours solid C. It might go on decomposing on that solid, which the model can't show, so a real window may end far lower.", "solids_within_a_cycle": "At 400 °C rev-vdW-DF2 favours solid C after MoH2Cp2, by 1.32 eV an atom; and MoO2 after O2, by 1.51 eV an atom. The model keeps such atoms on top, for another dose to remove, so a real film may be less pure, or that solid.", "self-limited growth, without the window's other conditions": {"rev-vdW-DF2": "200 to 400 °C", "r²SCAN+rVV10": "225 to 400 °C", "optB88-vdW": "200 to 400 °C", "RPBE": "200 to 400 °C"}}}